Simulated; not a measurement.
{"formula": "BaV6O11", "space_group": "P6_3/mmc", "property": "the elastic constants, and the bulk, shear and Young's moduli, in HSE06", "method": {"name": "small strains in HSE06, starting from the crystal as relaxed in HSE06", "program": "dft", "run_in": "HSE06", "as_run": ["There are no elastic constants in HSE06. No k-mesh that a hybrid can take was found to suit all the strained cells."], "in_general": "The crystal is relaxed in HSE06, with D3 dispersion if its ground state is in HSE06+D3 or has layers, chains or molecules, and strained slightly along each independent direction, in its magnetic order. Each cell's atoms are relaxed on a coarse k-mesh, and r²SCAN's change of stress on a fine one corrects for that, except in magnetic, correlated or nearly gapless insulators. The moduli are Hill's means at 0 K. The DFT code relaxes the crystal and each strained cell's atoms, and gives the stresses. Our own scripts combine them and fit the constants."}, "values": {"bulk_modulus_in_HSE06_in_GPa": null, "shear_modulus_in_HSE06_in_GPa": null, "Young's_modulus_in_HSE06_in_GPa": null}, "structure": {"cell": {"a": 5.825, "c": 13.3}, "sites": [["Ba", "2c", "1/3", "2/3", 0.25], ["V", "2d", "1/3", "2/3", 0.75], ["V", "4e", 0, 0, 0.1471], ["V", "6g", 0.5, 0, 0], ["O", "4f", "1/3", "2/3", 0.5834], ["O", "6h", 0.8512, 0.7024, 0.25], ["O", "12k", 0.1748, 0.3496, 0.0765]], "relaxed_in": "HSE06", "starting_structure": "a calculated one from the Materials Project"}, "notes_on_the_results": {"notes": ["There are no elastic constants in HSE06. No k-mesh that a hybrid can take was found to suit all the strained cells."]}}